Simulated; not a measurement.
{"formula": "TiNbCr4", "space_group": "F-43m", "property": "electric field gradients and quadrupole couplings", "method": {"name": "r²SCAN", "program": "dft", "known_error": "In our tests on 74 crystals, 83 quadrupole couplings of various elements lay typically 10% from the measured ones, and within 25% four times in five, though small ones can be far off."}, "notes": ["The gradients are for atoms at rest. Vzz is the tensor's principal value of largest size. A coupling is the size of eQVzz/h, for the isotope's tabulated quadrupole moment Q (Stone, IAEA, INDC(NDS)-0833, 2021).", "The remaining notes are on the crystal's structure and ground state.", "r²SCAN puts the magnetic metals Cr, Fe and Co too low in energy beside many of their compounds, so one that has been made can seem unstable, most of all where that element is among its competing phases."], "values": {"sites": {"Ti": {"Vzz_1e21_V_per_m2": 0.0}, "Nb": {"Vzz_1e21_V_per_m2": 0.0}, "Cr": {"Vzz_1e21_V_per_m2": -1.25, "asymmetry": 0.0, "Vzz_axis": "along ⟨111⟩", "isotope": "53Cr", "quadrupole_coupling_size_MHz": 4.52, "highest_NQR_line_MHz": 2.26}}}, "structure": {"cell": {"a": 6.868}, "sites": [["Ti", "4a", 0, 0, 0], ["Nb", "4c", 0.25, 0.25, 0.25], ["Cr", "16e", 0.6251, 0.6251, 0.6251]], "relaxed_in": "r²SCAN", "starting_structure": "a calculated one from the Alexandria database"}, "ground_state": {"method": "r²SCAN", "program": "dft", "energy_above_hull_meV_per_atom": 92, "magnetic_order": "none"}, "notes_on_the_results": {"notes": ["Among the atoms of Cr, Vzz lies along 4 different directions.", "By Löwdin's projections, Cr's d orbitals hold 5.25 electrons, and dxy + dx²−y² − (dxz + dyz)/2 − dz² is −0.04, with z along the axis of Vzz. These counts move charge from anions to cations, so they compare only between sites with like neighbours, and to about 0.03 electron. A positive imbalance makes Vzz more positive, but uneven p orbitals, which aren't counted, often outweigh it."]}, "run_times": {"this_property": ["r²SCAN single point with electric field gradients, 2 runs (6 atoms): 16 s (13×13×13 k-mesh) and 40 s (17×17×17 k-mesh) on 4 vCPUs (Intel Xeon).", "r²SCAN single point (6 atoms, 10×10×10 k-mesh): 9 s on 4 vCPUs (Intel Xeon).", "Together these used 4.3 vCPU-minutes."]}}